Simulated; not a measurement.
{"what": "The passage of one Ir atom through monolayer 1T-TiS₂ with no defect.", "series": ["Metals through monolayer 1T-TiS₂ with no defect (the metal changes)", "Ir through openings in monolayer 1T-TiS₂ (the opening changes)", "Ir through sheets with no defect (the sheet changes)"], "method": "Plane-wave PAW DFT in our DFT code, with a smooth cutoff about 570 eV, Gaussian smearing of 0.05 eV, a dipole correction and a search for lower electronic states at each minimum and top. Structures, and every value that names no other method, are from r²SCAN+rVV10 on a shifted 2×2 k-mesh, at its own lattice constant. The values of HSE06+rVV10, rev-vdW-DF2, RPBE are single points at those structures, and not their own minima or saddles. HSE06's rVV10 has our DFT code's own fitted damping. RPBE has no dispersion. VASP 6.6.1 repeated r²SCAN+rVV10's single points with its own PAW datasets, at 600 eV. Each value under energies includes the change that r²SCAN+rVV10 gave on a shifted 4×4 k-mesh. The periodic cell is neutral, with one guest, and the sheet free-standing, with no substrate, metal film or field. Energies are static, with no zero-point or thermal terms, and with collinear spin and no spin–orbit coupling.", "search": "The learned potential PET-MAD-S 1.6 proposed the structures: it dropped the atom on up to ten spots of each face (or of one, where they're alike) and put it at 16 random places in the sheet, all within 2.3 Å of the cell's middle, and relaxed 6 ways through, of which 3 had their minima relaxed in DFT. The minima and tops given here were then relaxed in r²SCAN+rVV10, with every atom free and the cell fixed, the tops by a climbing elastic band. The atom was also dropped on any of the usual sites that those lacked, and straight over the potential's best landing, in r²SCAN+rVV10 itself. The path is the lowest over all those hops, which may be joined through copies by symmetry. Hops that looked far lower than the highest weren't climbed. No path was tried on which the atom stays behind in place of one of the sheet's, so a lower route may exist. The landings and the path were chosen on the coarser k-mesh. In choosing the deepest minimum, one more within 0.15 eV of the lowest was also compared on the finer one.", "lab_check": "The barriers are unchecked, as we found no measured one for a metal's passage through a known opening. Against related measurements, mostly on supported sheets or bulk crystals, r²SCAN+rVV10 missed two of our marks. Taking a top under the free atom's energy plus 0.3 eV as passable, it gave 4 of 5 reported outcomes (3 of them inferred with DFT's help), but not the only one that was blocked, Au at bilayer silica. For K on graphene it gave a binding 46% (0.46 eV) stronger, and a height just over 7% lower, than those on graphite, against marks of 25% and 7%. It met our marks on 6 bond lengths in graphene's holes (1.2% off on average; 4 are EXAFS fits of N-doped carbon powders) and on adatoms' sites and magnetism (5 of 6 right, but not Co's site).", "known_errors": "The search can miss a lower path or minimum. A second one, with other random starts and twice the effort, moved 5 of 58 random cases' barriers by over 0.1 eV: one down by 0.4 eV (53%), and four up by 8 to 14%. Another learned potential led DFT to a barrier over 0.1 eV lower in 2 of 27 (by 4 to 5%), and to such a deeper minimum in 1 of 28 (by 7% of its binding). Cells about twice as large moved 10 barriers by 0.05 eV on average (1.5% of their mean, but 45% of the smallest), and their binding energies by up to 7%, though the cases that depend most on the k-mesh weren't among them. In 4 cases VASP, on the same structures, differed by up to 0.02 eV in the barrier (at most 8%) and up to 0.13 eV in the binding energy (29% of that one).", "definitions": "A minimum counts if the guest has pulled none of the sheet's atoms from its place, or else only where no other was found. A landing is the lowest such one that an atom dropped from that side relaxed into, which can lie within the sheet, or at which the proposed paths stopped at over 1.9 Å from the middle on that side, if the way from there has the same top. A barrier is the path's top over that landing, so it leaves out the energy to get away again afterwards. The binding energy is the free atom's and the empty sheet's, less that of the deepest minimum that counts, which needn't lie on the path. A height is over the sheet's middle plane, as that lies about the atom. The solid metal is fcc Ir.", "empty_sheet": {"cell": "Ti16S32", "unstrained_lattice_constant_A": 3.411, "faces_are_alike": true, "widest_straight_channel_radius_to_the_nuclei_A": 1.14, "cell_moment_muB": {"r²SCAN+rVV10": 0.0, "HSE06+rVV10": 0.0, "rev-vdW-DF2": 0.0, "RPBE": 0.0, "r²SCAN+rVV10 in VASP": 0.0}, "work_function_of_the_upper_face_eV": 5.98}, "free_atom_moment_muB": {"r²SCAN+rVV10": 3.0, "HSE06+rVV10": 3.0, "rev-vdW-DF2": 3.0, "RPBE": 3.0, "r²SCAN+rVV10 in VASP": 3.0}, "energies": {"barrier_from_above_eV": {"r²SCAN+rVV10": 1.34, "HSE06+rVV10": 1.26, "rev-vdW-DF2": 1.3, "RPBE": 1.26, "r²SCAN+rVV10 in VASP": 1.34}, "binding_energy_eV": {"r²SCAN+rVV10": 5.47, "HSE06+rVV10": 5.11, "rev-vdW-DF2": 5.87, "RPBE": 4.89, "r²SCAN+rVV10 in VASP": 5.44}, "top_over_the_free_atom_eV": {"r²SCAN+rVV10": -4.03, "HSE06+rVV10": -3.7, "rev-vdW-DF2": -4.5, "RPBE": -3.45, "r²SCAN+rVV10 in VASP": -3.99}, "top_over_the_deepest_minimum_eV": {"r²SCAN+rVV10": 1.44, "HSE06+rVV10": 1.41, "rev-vdW-DF2": 1.37, "RPBE": 1.45, "r²SCAN+rVV10 in VASP": 1.45}, "deepest_minimum_over_the_solid_metal_eV": {"r²SCAN+rVV10": 2.11}, "top_over_the_solid_metal_eV": {"r²SCAN+rVV10": 3.55}}, "agreement": {"barrier_from_above": "The 4 functionals span 0.08 eV (6% of r²SCAN+rVV10's value), and agree on the sign.", "binding_energy": "The 4 functionals span 0.98 eV (18% of r²SCAN+rVV10's value), and agree on the sign.", "top_over_the_free_atom": "The 4 functionals span 1.05 eV (26% of r²SCAN+rVV10's value), and agree on the sign."}, "rates": {"about": "log₁₀ of the passages a second of an atom at the upper landing, by Arrhenius's law with an assumed, and not calculated, attempt frequency of 10¹³ per second. It leaves out getting away on the far side, and the atom's leaving by easier ways.", "at_100_C": {"r²SCAN+rVV10": -5.1, "HSE06+rVV10": -4.0, "rev-vdW-DF2": -4.6, "RPBE": -4.0, "spread_in_decades": 1.1}, "at_400_C": {"r²SCAN+rVV10": 3.0, "HSE06+rVV10": 3.6, "rev-vdW-DF2": 3.3, "RPBE": 3.6, "spread_in_decades": 0.6}}, "landing_from_above": {"height_A": 1.89, "nearest_neighbours_A": {"S": [2.21, 2.21, 2.22], "Ti": [2.73, 2.73, 2.74]}, "guest_hirshfeld_moment_muB": 0.0, "guest_bader_charge_e": 0.0, "largest_move_of_a_sheet_atom_A": 0.26, "cell_moment_muB": {"r²SCAN+rVV10": 0.0, "HSE06+rVV10": 1.0, "rev-vdW-DF2": 0.0, "RPBE": 0.0, "r²SCAN+rVV10 in VASP": 0.0}, "about_the_moments": "On so coarse a k-mesh a hybrid can give a sheet with little or no gap a false moment.", "work_function_of_the_upper_face_eV": 5.81}, "deepest_minimum": {"height_A": 1.55, "nearest_neighbours_A": {"S": [2.29, 2.29, 2.39, 2.44], "Ti": [2.39, 2.89, 2.9]}, "guest_hirshfeld_moment_muB": 0.0, "guest_bader_charge_e": 0.07, "sheet_bonds_opened": ["S–Ti from 2.45 to 3.55 Å", "S–Ti from 2.39 to 3.54 Å", "S–Ti from 2.42 to 3.42 Å"], "largest_move_of_a_sheet_atom_A": 0.79, "cell_moment_muB": {"r²SCAN+rVV10": 0.07, "HSE06+rVV10": 0.0, "rev-vdW-DF2": 0.0, "RPBE": 0.0, "r²SCAN+rVV10 in VASP": 0.03}, "about_the_moments": "On the finer k-mesh r²SCAN+rVV10 gives the cell 0.39 μB, so these moments, and the splitting of any levels, come partly from the coarser one.", "work_function_of_the_upper_face_eV": 5.55}, "top_of_the_path": {"height_A": 0.31, "nearest_neighbours_A": {"S": [2.33, 2.33, 2.33], "Ti": [2.35, 2.51, 2.68, 3.17]}, "guest_hirshfeld_moment_muB": 0.12, "guest_bader_charge_e": -0.08, "sheet_bonds_opened": ["S–Ti from 2.45 to 3.99 Å", "S–Ti from 2.45 to 3.88 Å", "S–Ti from 2.39 to 3.03 Å"], "largest_move_of_a_sheet_atom_A": 1.06, "cell_moment_muB": {"r²SCAN+rVV10": 0.97, "HSE06+rVV10": 1.0, "rev-vdW-DF2": 0.0, "RPBE": 0.16, "r²SCAN+rVV10 in VASP": 0.98}, "work_function_of_the_upper_face_eV": 5.62, "energy_of_bending_the_sheet_alone_eV": 3.52}, "path": {"about": "From above to below, in r²SCAN+rVV10, without the finer mesh. Energies count from the landing from above, and the images' include the smearing's entropy.", "steps": [{"minimum_eV": 0.0, "height_A": 1.89, "nearest_neighbours_A": {"S": [2.21, 2.21, 2.22], "Ti": [2.73, 2.73, 2.74]}}, {"hop": "climbed", "top_eV": 0.43, "images_height_A": [1.89, 1.79, 1.63, 1.58, 1.55], "images_eV": [0.0, 0.26, 0.43, 0.01, -0.11], "images_cell_moment_muB": [0.0, 1.0, 1.0, 0.9, 0.1]}, {"minimum_eV": -0.11, "height_A": 1.55, "nearest_neighbours_A": {"S": [2.29, 2.29, 2.39, 2.44], "Ti": [2.39, 2.89, 2.9]}}, {"hop": "a copy of another by symmetry", "top_eV": 1.33, "images_height_A": [1.55, 1.47, 0.99, 0.86, 0.31, 0.11], "images_eV": [-0.11, 0.21, -0.02, 0.54, 1.33, 1.08], "images_cell_moment_muB": [0.1, 1.0, 0.0, 1.0, 1.0, 1.0], "its_dips_relaxed": [{"minimum_eV": -0.04, "height_A": 0.99, "nearest_neighbours_A": {"S": [2.28, 2.28, 2.32, 2.46], "Ti": [2.39, 2.83, 2.84]}}]}, {"minimum_eV": 1.09, "height_A": 0.11, "nearest_neighbours_A": {"S": [2.34, 2.36, 2.39, 2.43], "Ti": [2.42, 2.47, 2.68, 3.1]}}, {"hop": "a copy of another by symmetry", "top_eV": 1.23, "images_height_A": [0.11, -0.05, -0.13, -0.26, -0.16], "images_eV": [1.08, 1.11, 1.17, 1.22, 1.11], "images_cell_moment_muB": [1.0, 1.0, 0.9, 1.0, 1.0]}, {"minimum_eV": 1.11, "height_A": -0.16, "nearest_neighbours_A": {"S": [2.35, 2.37, 2.4, 2.44, 2.56], "Ti": [2.58, 2.63, 2.94, 2.98]}}, {"hop": "a copy of another by symmetry", "top_eV": 1.23, "images_height_A": [-0.17, -0.25, -0.12, -0.09, -0.11], "images_eV": [1.11, 1.23, 1.18, 1.13, 1.07], "images_cell_moment_muB": [0.0, 0.9, 1.0, 1.0, 1.0]}, {"minimum_eV": 1.09, "height_A": -0.11, "nearest_neighbours_A": {"S": [2.34, 2.36, 2.39, 2.43], "Ti": [2.42, 2.47, 2.68, 3.1]}}, {"hop": "climbed", "top_eV": 1.33, "images_height_A": [-0.11, -0.31, -0.86, -0.99, -1.47, -1.55], "images_eV": [1.08, 1.33, 0.54, -0.02, 0.21, -0.11], "images_cell_moment_muB": [1.0, 1.0, 1.0, 0.0, 1.0, 0.1], "its_dips_relaxed": [{"minimum_eV": -0.04, "height_A": -0.99, "nearest_neighbours_A": {"S": [2.28, 2.28, 2.32, 2.46], "Ti": [2.39, 2.83, 2.84]}}]}, {"minimum_eV": -0.11, "height_A": -1.55, "nearest_neighbours_A": {"S": [2.29, 2.29, 2.39, 2.44], "Ti": [2.39, 2.89, 2.9]}}, {"hop": "a copy of another by symmetry", "top_eV": 0.43, "images_height_A": [-1.55, -1.58, -1.63, -1.79, -1.89], "images_eV": [-0.11, 0.01, 0.43, 0.26, 0.0], "images_cell_moment_muB": [0.1, 0.9, 1.0, 1.0, 0.0]}, {"minimum_eV": 0.0, "height_A": -1.89, "nearest_neighbours_A": {"S": [2.21, 2.21, 2.22], "Ti": [2.73, 2.73, 2.74]}}], "higher_paths_tops_eV": [1.37, 1.6, 1.61]}, "structures": {"about": "Cartesian positions in Å, from r²SCAN+rVV10, of the guest and of 24 of the sheet's atoms about its way.", "cell": [[13.645, 0.0, 0.0], [-6.822, 11.817, 0.0], [0.0, 0.0, 17.0]], "empty": ["Ti -0.84 1.50 0.00", "S 0.86 0.50 1.41", "S -0.86 -0.50 -1.41", "S -0.86 3.44 1.41", "S -2.55 2.47 -1.41", "Ti 2.57 -4.41 0.00", "Ti 0.84 -1.50 0.00", "S 2.55 -2.47 1.41", "S 0.86 -3.44 -1.41", "Ti 2.54 1.45 0.00", "S 4.26 0.49 1.41", "S 2.56 -0.49 -1.41", "Ti 0.87 4.46 0.00", "S 2.56 3.45 1.41", "S 0.85 2.45 -1.41", "Ti 4.28 -1.45 0.00", "S -4.27 -2.47 1.41", "Ti -4.28 1.45 0.00", "S -2.56 0.49 1.41", "S -4.26 -0.49 -1.41", "Ti -0.87 -4.46 0.00", "Ti -2.54 -1.45 0.00", "S -0.85 -2.45 1.41", "S -2.56 -3.45 -1.41"], "landing_from_above": ["Ir -0.85 -0.49 1.95", "Ti -0.85 1.47 0.06", "S 1.03 0.60 1.54", "S -0.86 -0.49 -1.38", "S -0.86 3.47 1.42", "S -2.53 2.44 -1.38", "Ti 2.56 -4.45 -0.01", "Ti 0.87 -1.49 0.07", "S 2.57 -2.47 1.43", "S 0.85 -3.41 -1.38", "Ti 2.57 1.50 -0.04", "S 4.30 0.49 1.39", "S 2.53 -0.51 -1.38", "Ti 0.86 4.44 -0.02", "S 2.57 3.47 1.38", "S 0.83 2.44 -1.39", "Ti 4.28 -1.47 -0.01", "S -4.29 -2.47 1.41", "Ti -4.30 1.49 -0.04", "S -2.74 0.60 1.57", "S -4.23 -0.51 -1.38", "Ti -0.87 -4.45 -0.04", "Ti -2.55 -1.48 0.06", "S -0.86 -2.67 1.54", "S -2.55 -3.42 -1.39"], "deepest_minimum": ["Ir 0.11 -1.05 1.43", "Ti -0.68 1.41 0.11", "S 1.10 0.99 1.73", "S -1.00 -0.41 -1.60", "S -0.84 3.50 1.45", "S -2.50 2.39 -1.26", "Ti 2.52 -4.49 -0.01", "Ti 0.90 -1.50 -0.78", "S 2.22 -2.26 1.20", "S 0.79 -3.63 -1.59", "Ti 2.58 1.61 -0.05", "S 4.29 0.49 1.43", "S 2.69 -0.35 -1.59", "Ti 0.83 4.51 -0.02", "S 2.57 3.53 1.38", "S 0.87 2.46 -1.40", "Ti 4.30 -1.41 -0.01", "S -4.30 -2.50 1.45", "Ti -4.45 1.58 -0.11", "S -1.94 0.14 1.73", "S -4.18 -0.50 -1.26", "Ti -0.96 -4.52 -0.05", "Ti -2.41 -1.59 0.11", "S -1.16 -2.93 1.72", "S -2.54 -3.46 -1.40"], "top_of_the_path": ["Ir -0.23 -0.31 0.23", "Ti -1.01 1.99 0.84", "S 0.85 0.77 2.00", "S -0.90 -0.88 -1.93", "S -0.91 3.93 1.89", "S -2.44 2.49 -1.03", "Ti 2.54 -4.46 -0.22", "Ti 1.23 -1.70 -0.97", "S 2.44 -2.41 0.97", "S 0.88 -3.84 -1.82", "Ti 2.43 1.42 0.31", "S 4.29 0.35 1.43", "S 2.81 -0.26 -1.66", "Ti 0.88 4.56 0.23", "S 2.58 3.49 1.59", "S 0.59 2.24 -0.95", "Ti 4.38 -1.45 -0.15", "S -4.21 -2.48 1.28", "Ti -4.25 1.47 0.16", "S -2.61 0.38 1.53", "S -4.28 -0.37 -1.43", "Ti -0.89 -4.57 -0.16", "Ti -2.52 -1.59 -0.34", "S -0.82 -2.37 1.16", "S -2.61 -3.62 -1.59"]}, "run_times": ["relaxation with r²SCAN+rVV10 in our DFT code (3 atoms): 6 s on 8 vCPUs (AMD EPYC).", "starting structures, relaxed by the learned potential PET-MAD-S 1.6 (48 atoms): 31 s on 4 vCPUs (AMD EPYC).", "r²SCAN+rVV10 relaxations in our DFT code, with searches for lower electronic states, 27 runs (48 to 49 atoms): 81 to 1,172 s each on 16 vCPUs (AMD EPYC, Intel Xeon).", "a search for resting places and paths, by the learned potential PET-MAD-S 1.6 (49 atoms): 1,135 s on 8 vCPUs (AMD EPYC).", "r²SCAN+rVV10 climbing elastic band in our DFT code, with a search for lower electronic states at its top, 15 runs (49 atoms): 824 to 3,801 s each on 16 vCPUs (AMD EPYC).", "single points in our DFT code, with searches for lower electronic states, by r²SCAN+rVV10, rev-vdW-DF2, RPBE, 6 runs (1 to 49 atoms): 139 to 1,931 s each on 16 vCPUs (AMD EPYC, Intel Xeon).", "HSE06+rVV10 single point in our DFT code, started from r²SCAN+rVV10's, with searches for lower electronic states, 4 runs (1 to 49 atoms): 32 to 148 s each on one H200.", "HSE06+rVV10 single point in our DFT code, started from r²SCAN+rVV10's, with searches for lower electronic states (49 atoms): 4,897 s on 16 vCPUs (Intel Xeon).", "single points in our DFT code, with searches for lower electronic states, by r²SCAN+rVV10 (48 atoms): 290 s on 16 vCPUs (Intel Xeon).", "r²SCAN+rVV10 relaxation of the solid metal in our DFT code (1 atoms): 9 s on 8 vCPUs (AMD EPYC)."]}